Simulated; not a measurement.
{"material": "CaZrO₃/KTa₀.₇₅Nb₀.₂₅O₃ on SrTiO₃(001)", "family": "junctions of perovskite oxides", "design": {"substrate": "SrTiO3", "face": "001", "first": "CaZrO3", "second": "KTa0.75Nb0.25O3"}, "junction": "CaZrO₃/KTa₀.₇₅Nb₀.₂₅O₃ on SrTiO₃(001)", "structure": "perovskite", "substrate": "SrTiO₃", "face": "(001)", "method": {"program": "dft", "version": "0.2.0 for most permittivities and relaxations of superlattices", "settings": "PAW at 520 eV. Each layer is relaxed in r²SCAN as a strained bulk crystal. Its band edges are those of a dielectric-dependent hybrid, which is PBE0 with its share of exact exchange set once to the inverse of the layer's electronic permittivity in r²SCAN. r²SCAN adds the shifts from a finer k-mesh and from spin–orbit coupling. The potentials at the atoms of an r²SCAN superlattice line up the two layers, whose middles are held while the interfaces relax, and the barriers are the mean of its two interfaces'."}, "check_against_measurements": {"summary": "The barrier for holes was compared with five measured junctions (Schafranek et al., 2011; Treske et al., 2015; Baniecki et al., 2017; Kim et al., 2019; Hoffmann et al., 2026), which are too few for a verdict. Two of the five are photoemission values that their authors think 0.3 and 0.4 eV too small, and two more junctions were left out since laboratories disagree. Its mean error was 0.58 eV in a value, more than the measured values' mean size of 0.34 eV, and 0.43 eV in a change between two junctions, which beats predicting no change (0.73 eV) only through one of the five. Two barriers calculated as 1.1 eV were measured as 0.16 and 0.30 eV, and one calculated as −0.54 eV as 0.15 eV. HSE06, which hadn't been chosen beforehand, did better on the same five, with 0.37 eV in a value and 0.16 eV in a change. The barrier for electrons did worse than predicting no change, with a mean error of 1.2 eV on six junctions, whose values were derived from valence offsets and gaps, or from tunnelling fits that their authors call underestimates (Kim et al., 2017 and 2019; Cho et al., 2021). Alloys and the gaps are unchecked.", "properties": {"barrier for holes": {"bar": "missed, with too few cases, an error in a change of 0.43 eV, against a bar of 0.35 and 0.73 for predicting no change, and an error in a value of 0.58 eV, against a bar of 0.17", "least_change_taken_as_resolved": "0.75 eV"}}, "failed": {"barrier for electrons": "an error in a change of 0.83 eV, against a bar of 0.13 and 0.27 for predicting no change"}}, "warnings": "An alloy is one small ordered cell, the interfaces are undoped, and the atoms don't vibrate. Whether a layer could be grown, or would relax its strain, separate or take another structure, is untested. Each bulk layer keeps a centre of inversion, so a ferroelectric is calculated unpolarised. The superlattice's free planes can polarise. In five junctions with a titanate, barring their moves in the plane changed the r²SCAN line-up by up to 0.05 eV. Relaxed in the DFT code's r²SCAN, eleven alloys' lattice constants lay from 0.1% below to 0.8% above the interpolated ones, so an alloy's strains can be out by that much. Two B cations in equal amounts are in rock-salt order, whose gap may be far from a random alloy's. The layers share an AO plane at one interface and a BO₂ plane at the other, and the barriers are the mean of the two. Those planes leave no charge even where the cations' valences differ, so any electron gas is left out.", "definitions": "The barrier for electrons is the second layer's conduction edge less the first's, and that for holes is the first's valence edge less the second's. Of the four methods, the last is the result, and the only one that the check against measurements speaks of. The substrate only sets the lattice in the plane. Strain is positive under tension, against a lattice that in an alloy is interpolated linearly between calculated ones.", "barriers_from_the_first_layer_into_the_second_eV": {"r²SCAN": {"electrons": -2.278, "holes": 0.115}, "HSE06": {"electrons": -2.395, "holes": 0.062}, "dielectric-dependent hybrid": {"electrons": -2.489, "holes": -0.145}, "that hybrid with spin–orbit coupling": {"electrons": -2.539, "holes": -0.139}}, "calculated_alignment": "straddling (type I)", "layers": [{"material": "CaZrO₃", "is_an_ordered_model_of_an_alloy": false, "strains_along_the_cell_vectors_in_the_plane_percent": [-2.59, -2.59], "principal_strains_in_the_plane_percent": [-2.59, -2.59], "strain_along_the_growth_percent": 1.8, "mean_bonds_A": {"Zr–O": 2.082}, "mean_B_O_B_angles_degrees": {"in the plane": 143.2, "across the plane": 146.9}, "electronic_permittivity_r2scan": 4.27, "share_of_exact_exchange": 0.234, "orbitals_of_the_edges_r2scan": {"valence": {"O 2p": 0.987, "Zr 4p": 0.01}, "conduction": {"O 2p": 0.037, "Zr 4d": 0.962}}, "gap_eV": {"r²SCAN": 4.546, "HSE06": 5.642, "dielectric-dependent hybrid": 6.239, "that hybrid with spin–orbit coupling": 6.229}, "structure_before_relaxing_A": {"symbols": ["O", "O", "O", "O", "O", "O", "O", "O", "O", "O", "O", "O", "Zr", "Zr", "Zr", "Zr", "Ca", "Ca", "Ca", "Ca"], "cell": [[5.524, 0.0, 0.0], [0.0, 5.524, 0.0], [0.0, 0.0, 8.14738]], "positions": [[1.2429, 1.5191, -0.203685], [4.0049, 1.2429, 0.203685], [1.5191, 4.2811, -0.203685], [4.2811, 4.0049, 0.203685], [0.2762, 0.0, 2.036845], [2.4858, 2.762, 2.036845], [1.2429, 1.5191, 4.277374], [4.0049, 1.2429, 3.870005], [1.5191, 4.2811, 4.277374], [4.2811, 4.0049, 3.870005], [-0.2762, 0.0, 6.110535], [3.0382, 2.762, 6.110535], [0.0, 0.0, 0.0], [2.762, 2.762, 0.0], [0.0, 0.0, 4.07369], [2.762, 2.762, 4.07369], [2.762, 0.0, 2.036845], [0.0, 2.762, 2.036845], [2.762, 0.0, 6.110535], [0.0, 2.762, 6.110535]]}, "structure_after_relaxing_A": {"symbols": ["O", "O", "O", "O", "O", "O", "O", "O", "O", "O", "O", "O", "Zr", "Zr", "Zr", "Zr", "Ca", "Ca", "Ca", "Ca"], "cell": [[5.524, 0.0, 0.0], [0.0, 5.524, 0.0], [0.0, 0.0, 8.164009]], "positions": [[1.05822, 1.699991, 7.699734], [3.82022, 1.062009, 0.464274], [1.70378, 4.461991, 7.699734], [4.46578, 3.824009, 0.464274], [0.56813, 0.210484, 2.041002], [2.19387, 2.972484, 2.041002], [1.05822, 1.699991, 4.546279], [3.82022, 1.062009, 3.61773], [1.70378, 4.461991, 4.546279], [4.46578, 3.824009, 3.61773], [4.95587, -0.210484, 6.123006], [3.33013, 2.551516, 6.123006], [0.0, 0.0, -0.0], [2.762, 2.762, -0.0], [0.0, 0.0, 4.082004], [2.762, 2.762, 4.082004], [2.823277, -0.2643, 2.041002], [-0.061277, 2.4977, 2.041002], [2.700723, 0.2643, 6.123006], [0.061277, 3.0263, 6.123006]]}}, {"material": "KTa₀.₇₅Nb₀.₂₅O₃", "is_an_ordered_model_of_an_alloy": true, "strains_along_the_cell_vectors_in_the_plane_percent": [-2.14, -2.14], "principal_strains_in_the_plane_percent": [-2.14, -2.14], "strain_along_the_growth_percent": 0.83, "mean_bonds_A": {"Ta–O": 1.972, "Nb–O": 1.974}, "mean_B_O_B_angles_degrees": {"in the plane": 180.0, "across the plane": 180.0}, "electronic_permittivity_r2scan": 5.04, "share_of_exact_exchange": 0.198, "orbitals_of_the_edges_r2scan": {"valence": {"O 2p": 0.999}, "conduction": {"Ta 5d": 0.446, "Nb 4d": 0.549}}, "gap_eV": {"r²SCAN": 2.383, "HSE06": 3.308, "dielectric-dependent hybrid": 3.605, "that hybrid with spin–orbit coupling": 3.551}, "structure_before_relaxing_A": {"symbols": ["O", "O", "O", "O", "O", "O", "O", "O", "O", "O", "O", "O", "Ta", "Ta", "Ta", "Nb", "K", "K", "K", "K"], "cell": [[5.524, 0.0, 0.0], [0.0, 5.524, 0.0], [0.0, 0.0, 8.087463]], "positions": [[1.2429, 1.5191, -0.202193], [4.0049, 1.2429, 0.202193], [1.5191, 4.2811, -0.202193], [4.2811, 4.0049, 0.202193], [0.276192, 0.0, 2.021866], [2.485808, 2.762, 2.021866], [1.2429, 1.5191, 4.245924], [4.0049, 1.2429, 3.841539], [1.5191, 4.2811, 4.245924], [4.2811, 4.0049, 3.841539], [-0.276192, 0.0, 6.065597], [3.038192, 2.762, 6.065597], [0.0, 0.0, 0.0], [2.762, 2.762, 0.0], [0.0, 0.0, 4.043731], [2.762, 2.762, 4.043731], [2.762, 0.0, 2.021866], [0.0, 2.762, 2.021866], [2.762, 0.0, 6.065597], [0.0, 2.762, 6.065597]]}, "structure_after_relaxing_A": {"symbols": ["O", "O", "O", "O", "O", "O", "O", "O", "O", "O", "O", "O", "Ta", "Ta", "Ta", "Nb", "K", "K", "K", "K"], "cell": [[5.524, 0.0, 0.0], [0.0, 5.524, 0.0], [-4.2e-05, 4.8e-05, 8.049216]], "positions": [[1.380094, 1.380867, 8.049212], [4.143179, 1.380135, 1e-05], [1.380778, 4.143913, 8.049207], [4.143863, 4.143181, 5e-06], [3.1e-05, 4e-05, 2.013928], [2.762002, 2.762032, 2.008677], [1.380877, 1.381734, 4.024612], [4.142267, 1.380922, 4.024595], [1.381691, 4.143126, 4.024621], [4.143081, 4.142313, 4.024604], [5.523926, 7e-06, 6.035288], [2.761956, 2.762016, 6.04054], [0.0, -0.0, -0.0], [2.762, 2.762, -0.0], [-2.1e-05, 2.4e-05, 4.024608], [2.761979, 2.762024, 4.024608], [2.762012, 1.3e-05, 2.014797], [9e-06, 2.762027, 2.014794], [2.761946, 3.5e-05, 6.03442], [-5.1e-05, 2.762021, 6.034422]]}}], "superlattice": {"thicknesses_A": {"CaZrO₃": 22.5, "KTa₀.₇₅Nb₀.₂₅O₃": 26.2}, "atoms_held": [1, 3, 6, 8, 11, 14, 17, 20, 23, 26, 29, 31, 34, 36, 39, 42, 45, 48, 51, 53, 56, 59, 63, 66, 70, 73, 76, 79, 82, 85, 89, 92, 95, 98, 102, 105, 108, 111, 115, 118], "structure_before_relaxing_A": {"symbols": ["O", "O", "O", "O", "O", "O", "O", "O", "O", "O", "O", "O", "O", "O", "O", "O", "O", "O", "O", "O", "O", "O", "O", "O", "O", "O", "O", "O", "O", "O", "O", "O", "O", "Zr", "Zr", "Zr", "Zr", "Zr", "Zr", "Zr", "Zr", "Zr", "Zr", "Zr", "Ca", "Ca", "Ca", "Ca", "Ca", "Ca", "Ca", "Ca", "Ca", "Ca", "Ca", "O", "O", "O", "O", "O", "O", "O", "O", "O", "O", "O", "O", "O", "O", "O", "O", "O", "O", "O", "O", "O", "O", "O", "O", "O", "O", "O", "O", "O", "O", "O", "O", "O", "O", "O", "O", "O", "O", "O", "Ta", "Ta", "Ta", "Ta", "Ta", "Ta", "Ta", "Ta", "Ta", "Ta", "Nb", "Nb", "Nb", "K", "K", "K", "K", "K", "K", "K", "K", "K", "K", "K", "K", "K"], "cell": [[5.524, 0.0, 0.0], [0.0, 5.524, 0.0], [-0.000136, 0.000156, 48.610977]], "positions": [[1.058084, 1.700147, 48.146702], [1.05822, 1.699991, 7.699734], [1.05822, 1.699991, 15.863743], [3.82022, 1.062009, 8.628283], [3.82022, 1.062009, 16.792292], [1.703644, 4.462147, 48.146702], [1.70378, 4.461991, 7.699734], [1.70378, 4.461991, 15.863743], [4.46578, 3.824009, 8.628283], [4.46578, 3.824009, 16.792292], [0.56813, 0.210484, 2.041002], [0.56813, 0.210484, 10.205011], [0.56813, 0.210484, 18.36902], [2.19387, 2.972484, 2.041002], [2.19387, 2.972484, 10.205011], [2.19387, 2.972484, 18.36902], [1.05822, 1.699991, 4.546279], [1.05822, 1.699991, 12.710288], [1.05822, 1.699991, 20.874297], [3.82022, 1.062009, 3.61773], [3.82022, 1.062009, 11.781739], [3.82022, 1.062009, 19.945748], [1.70378, 4.461991, 4.546279], [1.70378, 4.461991, 12.710288], [1.70378, 4.461991, 20.874297], [4.46578, 3.824009, 3.61773], [4.46578, 3.824009, 11.781739], [4.46578, 3.824009, 19.945748], [4.95587, 5.313516, 6.123006], [4.95587, 5.313516, 14.287015], [3.33013, 2.551516, 6.123006], [3.33013, 2.551516, 14.287015], [3.33013, 2.551516, 22.451024], [0.0, 0.0, 0.0], [0.0, 5.524, 8.164009], [0.0, 5.524, 16.328018], [2.762, 2.762, 8.164009], [2.762, 2.762, 16.328018], [0.0, 5.524, 4.082004], [0.0, 5.524, 12.246013], [0.0, 5.524, 20.410022], [2.762, 2.762, 4.082004], [2.762, 2.762, 12.246013], [2.762, 2.762, 20.410022], [2.823277, 5.2597, 2.041002], [2.823277, 5.2597, 10.205011], [2.823277, 5.2597, 18.36902], [5.462723, 2.4977, 2.041002], [5.462723, 2.4977, 10.205011], [5.462723, 2.4977, 18.36902], [2.700723, 0.2643, 6.123006], [2.700723, 0.2643, 14.287015], [0.061277, 3.0263, 6.123006], [0.061277, 3.0263, 14.287015], [0.061277, 3.0263, 22.451024], [1.380126, 1.380831, 24.463325], [1.380084, 1.380879, 32.512541], [1.380042, 1.380927, 40.561757], [4.143169, 1.380147, 24.463339], [4.143127, 1.380195, 32.512555], [4.143085, 1.380243, 40.561771], [4.143179, 1.380135, 1e-05], [1.38081, 4.143877, 24.46332], [1.380768, 4.143925, 32.512536], [1.380726, 4.143973, 40.561752], [4.143853, 4.143193, 24.463334], [4.143811, 4.143241, 32.51255], [4.143769, 4.143289, 40.561766], [4.143863, 4.143181, 5e-06], [2.1e-05, 5.524052, 26.477257], [-2.1e-05, 5.5241, 34.526473], [-6.3e-05, 0.000148, 42.575689], [2.761992, 2.762044, 26.472006], [2.76195, 2.762092, 34.521222], [2.761908, 2.76214, 42.570438], [1.380867, 1.381746, 28.487941], [1.380825, 1.381794, 36.537157], [1.380783, 1.381842, 44.586373], [4.142257, 1.380934, 28.487924], [4.142215, 1.380982, 36.53714], [4.142173, 1.38103, 44.586356], [1.381681, 4.143138, 28.48795], [1.381639, 4.143186, 36.537166], [1.381597, 4.143234, 44.586382], [4.143071, 4.142325, 28.487933], [4.143029, 4.142373, 36.537149], [4.142987, 4.142421, 44.586365], [-4.2e-05, 5.523971, 22.449401], [-8.4e-05, 5.524019, 30.498617], [5.523874, 5.524067, 38.547833], [5.523832, 5.524115, 46.597049], [2.761946, 2.762028, 30.503869], [2.761904, 2.762076, 38.553085], [2.761862, 2.762124, 46.602301], [-1e-05, 5.524012, 24.463329], [-5.2e-05, 5.52406, 32.512545], [-9.4e-05, 5.524108, 40.561761], [2.76199, 2.762012, 24.463329], [2.761948, 2.76206, 32.512545], [2.761906, 2.762108, 40.561761], [2.762, 2.762, -0.0], [-3.1e-05, 5.524036, 28.487937], [-7.3e-05, 5.524084, 36.537153], [-0.000115, 5.524132, 44.586369], [2.761969, 2.762036, 28.487937], [2.761927, 2.762084, 36.537153], [2.761885, 2.762132, 44.586369], [2.762002, 5.524025, 26.478126], [2.76196, 5.524073, 34.527342], [2.761918, 5.524121, 42.576558], [-1e-06, 2.762039, 26.478123], [-4.3e-05, 2.762087, 34.527339], [-8.5e-05, 2.762135, 42.576555], [2.761978, 5.523999, 22.448533], [2.761936, 5.524047, 30.497749], [2.761894, 5.524095, 38.546965], [2.761852, 5.524143, 46.596181], [-6.1e-05, 2.762033, 30.497751], [-0.000103, 2.762081, 38.546967], [5.523855, 2.762129, 46.596183]]}, "structure_after_relaxing_A": {"symbols": ["O", "O", "O", "O", "O", "O", "O", "O", "O", "O", "O", "O", "O", "O", "O", "O", "O", "O", "O", "O", "O", "O", "O", "O", "O", "O", "O", "O", "O", "O", "O", "O", "O", "Zr", "Zr", "Zr", "Zr", "Zr", "Zr", "Zr", "Zr", "Zr", "Zr", "Zr", "Ca", "Ca", "Ca", "Ca", "Ca", "Ca", "Ca", "Ca", "Ca", "Ca", "Ca", "O", "O", "O", "O", "O", "O", "O", "O", "O", "O", "O", "O", "O", "O", "O", "O", "O", "O", "O", "O", "O", "O", "O", "O", "O", "O", "O", "O", "O", "O", "O", "O", "O", "O", "O", "O", "O", "O", "O", "Ta", "Ta", "Ta", "Ta", "Ta", "Ta", "Ta", "Ta", "Ta", "Ta", "Nb", "Nb", "Nb", "K", "K", "K", "K", "K", "K", "K", "K", "K", "K", "K", "K", "K"], "cell": [[5.524, 0.0, 0.0], [0.0, 5.524, 0.0], [-0.000136, 0.000156, 48.610977]], "positions": [[1.096918, 1.746079, 48.560687], [1.05822, 1.699991, 7.699734], [1.056629, 1.691363, 15.836931], [3.82022, 1.062009, 8.628283], [3.779766, 1.036712, 16.741379], [1.735501, 4.449216, 48.563384], [1.70378, 4.461991, 7.699734], [1.68153, 4.452998, 15.864335], [4.46578, 3.824009, 8.628283], [4.45477, 3.826331, 16.829793], [0.465979, 0.175831, 2.080019], [0.56813, 0.210484, 10.205011], [0.524802, 0.255586, 18.343949], [2.3082, 2.915637, 2.037704], [2.19387, 2.972484, 10.205011], [2.212864, 2.909698, 18.345853], [1.065898, 1.675519, 4.545146], [1.05822, 1.699991, 12.710288], [0.945057, 1.814988, 20.847344], [3.75873, 0.991871, 3.670301], [3.82022, 1.062009, 11.781739], [3.857062, 1.119707, 19.902364], [1.691665, 4.434621, 4.53176], [1.70378, 4.461991, 12.710288], [1.763054, 4.535315, 20.472384], [4.517679, 3.755357, 3.67002], [4.46578, 3.824009, 11.781739], [4.471446, 3.828198, 20.179969], [4.943067, 5.303251, 6.13835], [4.95587, 5.313516, 14.287015], [3.336739, 2.543125, 6.129805], [3.33013, 2.551516, 14.287015], [3.075289, 2.7862, 22.536731], [0.01796, -0.022137, 0.042332], [0.0, 5.524, 8.164009], [-0.02265, 5.539374, 16.311593], [2.762, 2.762, 8.164009], [2.758423, 2.76114, 16.311483], [-0.031633, 5.519078, 4.115489], [0.0, 5.524, 12.246013], [0.041769, 5.542263, 20.358463], [2.787282, 2.753591, 4.107161], [2.762, 2.762, 12.246013], [2.691887, 2.73945, 20.368127], [2.761512, 5.291194, 2.008958], [2.823277, 5.2597, 10.205011], [2.777398, 5.268935, 18.368668], [5.504489, 2.529045, 2.009061], [5.462723, 2.4977, 10.205011], [5.431944, 2.542097, 18.442046], [2.687341, 0.259034, 6.110148], [2.700723, 0.2643, 14.287015], [0.069588, 3.021301, 6.114281], [0.061277, 3.0263, 14.287015], [-0.082323, 2.962266, 22.487772], [1.222921, 1.559841, 24.28378], [1.380084, 1.380879, 32.512541], [1.384551, 1.387725, 40.550834], [4.029943, 1.260132, 24.557634], [4.143127, 1.380195, 32.512555], [4.144077, 1.39042, 40.563282], [3.856923, 1.20504, 0.402929], [1.495107, 4.247984, 24.425098], [1.380768, 4.143925, 32.512536], [1.382334, 4.147203, 40.550332], [4.296324, 4.008992, 24.588949], [4.143811, 4.143241, 32.51255], [4.141144, 4.149626, 40.56271], [4.342727, 3.884781, 0.415887], [0.082654, 5.548612, 26.499062], [-2.1e-05, 5.5241, 34.526473], [0.020935, 0.011157, 42.555286], [2.719555, 2.733925, 26.490412], [2.76195, 2.762092, 34.521222], [2.744296, 2.775064, 42.570944], [1.401165, 1.3723, 28.534252], [1.380825, 1.381794, 36.537157], [1.394775, 1.39985, 44.60326], [4.161103, 1.383099, 28.492129], [4.142215, 1.380982, 36.53714], [4.153516, 1.415075, 44.534359], [1.389096, 4.133592, 28.518747], [1.381639, 4.143186, 36.537166], [1.384562, 4.154454, 44.604716], [4.150783, 4.145233, 28.470814], [4.143029, 4.142373, 36.537149], [4.133913, 4.168479, 44.535857], [-0.139261, 5.354162, 22.545329], [-0.002659, 5.518488, 30.506536], [5.523874, 5.524067, 38.547833], [5.440191, 5.535724, 46.541517], [2.779196, 2.764392, 30.510382], [2.761904, 2.762076, 38.553085], [2.869123, 2.766641, 46.647346], [-0.004877, 5.563063, 24.474761], [-5.2e-05, 5.52406, 32.512545], [0.002014, 5.530549, 40.571914], [2.783347, 2.795736, 24.473625], [2.761948, 2.76206, 32.512545], [2.761459, 2.768646, 40.543387], [2.70995, 2.75653, 0.017508], [0.016685, 5.522113, 28.501576], [-7.3e-05, 5.524084, 36.537153], [0.000145, 5.548761, 44.598567], [2.770712, 2.75608, 28.501166], [2.761927, 2.762084, 36.537153], [2.773245, 2.786559, 44.550926], [2.782794, 5.511174, 26.525516], [2.76196, 5.524073, 34.527342], [2.763899, 5.538791, 42.564335], [0.015976, 2.762284, 26.528603], [-4.3e-05, 2.762087, 34.527339], [0.003145, 2.776221, 42.5639], [2.751611, 5.610674, 22.468298], [2.769911, 5.521598, 30.508389], [2.761894, 5.524095, 38.546965], [2.762444, 5.570801, 46.537036], [0.005839, 2.760784, 30.508085], [-0.000103, 2.762081, 38.546967], [5.524362, 2.806433, 46.534989]]}}, "run_times": ["r²SCAN relaxation of a strained layer in the DFT code, 4 runs (20 atoms): 35 to 101 s each on 16 vCPUs (AMD EPYC, Intel Xeon).", "r²SCAN bands and permittivity of a strained layer in the DFT code (20 atoms): 83 s on 16 vCPUs (Intel Xeon).", "r²SCAN, HSE06, dielectric-dependent hybrid and spin–orbit levels of a strained layer in the DFT code, 2 runs (20 atoms): 100 to 105 s each on 16 vCPUs (AMD EPYC).", "r²SCAN bands and permittivity of a strained layer in the DFT code (20 atoms): 304 s on 16 vCPUs (AMD EPYC).", "r²SCAN relaxation of the superlattice (120 atoms): 350 s on 16 vCPUs (Intel Xeon)."]}